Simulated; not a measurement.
{"formula": "Al2BiAs", "space_group": "I-42d", "property": "piezoelectric response", "method": {"name": "r²SCAN+rVV10, from the Berry phases and stresses of strained cells, the Born charges and the vibrations at Γ, at 0 K, with the response to a field in r²SCAN", "program": "dft", "known_error": "In our tests of r²SCAN on three crystals like wurtzite, d₃₃ was 2 to 20% from the measured one, and a soft crystal's coefficients, or those whose electrons' and atoms' parts largely cancel, can be much further off."}, "notes": ["The coefficients are the independent ones of one domain, in Voigt's notation, with x along a and y in the plane of a and b. e is for a held strain, and d for a free crystal.", "The values leave out spin–orbit coupling.", "The remaining notes are on the crystal's structure and ground state.", "Without spin–orbit coupling, the gap in r²SCAN+rVV10 of a compound of Pb, Bi or Po can be far wider than the real one, as it is in PbTe and Bi₂Te₃.", "With spin–orbit coupling a gap in r²SCAN+rVV10 is usually too narrow, so it needn't be nearer the real one than the gap without."], "caution": "Some of these results are doubtful; see the notes after them.", "values": {"largest_longitudinal_e_C_per_m2": 0.17, "largest_longitudinal_d_pC_per_N": 1.9, "largest_shear_d_pC_per_N": 3.5, "size_of_hydrostatic_d_pC_per_N": 0.0, "largest_longitudinal_g_mV_m_per_N": 16.4, "largest_thickness_coupling_k2_percent": 0.2, "largest_shear_thickness_coupling_k2_percent": 0.4, "largest_clamped_film_e31f_C_per_m2": 0.16, "largest_harvesting_figure_GPa": 0.2, "e_C_per_m2": {"e14": 0.14, "e36": 0.16}, "d_pC_per_N": {"d14": 3.1, "d36": 3.5}, "elastic_constants_GPa": {"C11": 91.6, "C12": 44.2, "C13": 45.4, "C33": 90.2, "C44": 45.0, "C66": 43.8}}, "structure": {"cell": {"a": 6.004, "c": 11.914}, "sites": [["Al", "8d", 0.2852, 0.25, 0.125], ["Bi", "4a", 0, 0, 0], ["As", "4b", 0, 0, 0.5]], "relaxed_in": "r²SCAN+rVV10", "starting_structure": "a calculated one from the Alexandria database"}, "ground_state": {"method": "r²SCAN+rVV10", "program": "dft", "energy_above_hull_meV_per_atom": 44, "magnetic_order": "none"}, "notes_on_the_results": {"notes": ["The longitudinal e is largest in size along (x, y, z) = (0.58, 0.58, 0.58), at +0.17 C/m². Of that, +0.76 comes from the electrons with the atoms held, and −0.59 from the atoms' shifts.", "A plate's most nearly longitudinal thickness vibration has a coupling k² of up to 0.2%, with the plate's normal along (x, y, z) = (0.58, 0.58, 0.58). Along it, the static permittivity with the cell held is 13.0, and the stiffness against stretching is 120 GPa. A shear thickness vibration's k² is up to 0.4%, with the normal along (x, y, z) = (0.71, 0.00, 0.70). Its motion is along (x, y, z) = (0.00, 1.00, 0.00), with an e of 0.15 C/m² in size and a stiffness at zero field of 44.4 GPa. The static permittivity along that normal is 13.0.", "In a film that its substrate holds in the plane, the transverse coefficient e₃₁,f, which is the charge on its faces for a stretch in the plane, is up to 0.16 C/m² in size, with the film's normal along c. With that normal, e₃₁,f is −0.16 C/m² for a stretch along (x, y, z) = (0.71, −0.71, 0.00), against +0.16 for one across that. Of the −0.16, −0.64 comes from the electrons with the atoms held, and +0.48 from the atoms' shifts, to which the vibration at 342 cm⁻¹ (74% Al and 26% As, by kinetic energy) gives +0.35. The harvesting figure e₃₁,f²/ε is up to 0.2 GPa, with the normal along c, where the film's relative permittivity is 13.0.", "In size, the largest longitudinal d is 1.9 pC/N, along (x, y, z) = (0.58, 0.58, 0.58). The largest voltage coefficient g of a plate with electrodes on its faces, which is d over the free crystal's permittivity, both along its normal, is 16.4 mV m/N, along (x, y, z) = (0.58, 0.58, 0.58). The largest shear coefficient of any cut is 3.5 pC/N in size, with the field along c, and the shear in the plane normal to the field. The crystal isn't polar, so an equal pressure on all sides gives no polarisation.", "The electrons' and the atoms' parts largely cancel, so e and the figures that follow from it are rough."]}, "run_times": {"this_property": ["r²SCAN+rVV10 finite-difference Γ-point phonons with their ground state (8 atoms, 5×5×5 k-mesh): 42 s on 16 vCPUs (AMD EPYC).", "r²SCAN DFPT permittivity and Born charges with their ground state (8 atoms, 5×5×5 k-mesh, 9×9×9 k-mesh for the density and further k-points of its own for the field's response): 74 s on 16 vCPUs (AMD EPYC).", "r²SCAN+rVV10 single point with Berry-phase polarisation, 5 runs (8 atoms, 6×6×6 k-mesh): 49 to 76 s each on 4 vCPUs (AMD EPYC), summing to 5.0 min.", "Together these used 51 vCPU-minutes."]}}